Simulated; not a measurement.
{"formula": "Nb3P", "space_group": "I-4", "property": "surface energy and work function", "of": {"face": "(1 1 0)", "termination": "Nb, with Nb at 0.22 Å, Nb at 0.46 Å and P at 0.60 Å beneath it as cut"}, "method": {"name": "r²SCAN on a slab", "program": "dft", "known_error": "In our r²SCAN tests, work functions were 0.2 eV too low on average and up to 0.7 (37 faces of 16 crystals), and five elements' mean surface energies within 21% of measurement; compounds' are untested."}, "notes": ["The surface stress is rough: in our test on one face of a metal, it went from 0.8 to 1.9 N/m with the mesh and the thickness.", "The cut breaks 32.8 Nb–Nb (2.91 to 3.38 Å) and 16.4 Nb–P (2.56 to 2.86 Å) bonds per nm², for the two new faces together.", "The slab is bare and stoichiometric. A learned potential (PET-OMat) chose its cut and starting positions, from which r²SCAN relaxed it. A reconstruction may have been missed, and no other thickness was tried.", "The remaining notes are on the crystal's structure and ground state.", "A real form can lie above another if it is made at high pressure or temperature. DFT can also misrank two forms, as r²SCAN puts rutile above anatase, and hcp Co above bcc."], "structure": {"cell": {"a": 10.195, "c": 5.073}, "sites": [["Nb", "8g", 0.0166, 0.1418, 0.2356], ["Nb", "8g", 0.0841, 0.5984, 0.0068], ["Nb", "8g", 0.1885, 0.7171, 0.5073], ["P", "8g", 0.0299, 0.2075, 0.7345]], "relaxed_in": "r²SCAN", "starting_structure": "a calculated one from the Materials Project", "slab": {"atoms": 32, "thickness_A": 14.4, "surface_cell": {"a": 5.07, "b": 7.64, "gamma": 70.6}}}, "values": {"surface_energy_J_per_m2": 2.07, "work_function_eV": 3.51, "tensile_surface_stress_averaged_over_directions_N_per_m": 1.5, "outer_atoms_move_out_from_slab_middle_A": {"Nb": -0.21}}, "ground_state": {"method": "r²SCAN", "program": "dft", "energy_above_hull_meV_per_atom": 28, "magnetic_order": "none"}, "notes_on_the_results": {"notes": ["The remaining notes are on the crystal's structure and ground state.", "The crystal lies 28 meV per atom above another structure of this formula, one from the Materials Project in space group P4_2/n."]}, "run_times": {"this_property": ["The learned potential PET-OMat, first guess at the structure, which DFT may not use (16 atoms): 10 s on 4 vCPUs (AMD EPYC).", "The learned potential PET-OMat, screening and relaxations of candidate slabs, 3 runs (at most 112 atoms): from 67 s (1 face) to 3.6 min (14 faces) on 16 vCPUs, summing to 6.5 min.", "r²SCAN relaxation in a fixed cell, 2 runs (cell with vacuum, 7 steps): 6 s (32 atoms, 64 k-points) and 7 s (48 atoms, 25 k-points) on one H100 GPU.", "r²SCAN single point, 2 runs (cell with vacuum): 5 s (32 atoms, 121 k-points) and 7 s (48 atoms, 64 k-points) on one H100 GPU.", "r²SCAN single point (16 atoms, 1,089 k-points): 2.5 min on 16 vCPUs (Intel Xeon).", "r²SCAN single point, 2 runs (16 atoms): 3.0 min (858 k-points) and 3.5 min (960 k-points) on 4 vCPUs (Intel Xeon 6975P-C).", "r²SCAN relaxation in a fixed cell, 2 runs (48 atoms, cell with vacuum): 2.1 min (32 k-points, 8 steps) and 2.1 min (25 k-points, 7 steps) on 16 vCPUs (AMD EPYC).", "r²SCAN single point, 2 runs (48 atoms, cell with vacuum): 1.7 min (66 k-points) and 2.0 min (64 k-points) on 16 vCPUs (AMD EPYC).", "Together these used 5.0 vCPU-hours and 25 s of an H100.", "These runs were for 4 cuts of its faces together."]}}